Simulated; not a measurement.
{"formula": "(NH4)2NbOF5", "space_group": "C2/c", "property": "spin–orbit splittings at the band edges", "method": {"name": "r²SCAN with spin–orbit coupling", "program": "dft", "known_error": "In our tests on 11 semiconductors with no atom heavier than tellurium, r²SCAN's split-off energies were typically 5% under the measured ones (in Carrier and Wei, arXiv:cond-mat/0403409), while its gaps are usually too narrow, and its spin splittings have had only one test against measurement (Sakano et al., arXiv:1205.3005)."}, "notes": ["The bands, and so the gap, were made self-consistent with spin–orbit coupling, with no atom moved.", "The crystal has an inversion, which with time reversal keeps every level twofold, so no band's spins are split.", "Coordinates of k are in the reciprocal axes of the conventional cell.", "The remaining notes are on the crystal's structure and ground state.", "In a wide-gap oxide of Ti, V, Nb, Ta, Mo or W, the gap in r²SCAN+rVV10 is typically 0 to 15% below the measured edge of absorption, by our tests."], "structure": {"cell": {"a": 20.089, "b": 5.881, "c": 14.172, "beta": 134.69}, "sites": [["N", "8f", 0.1202, 0.2452, 0.3026], ["N", "8f", 0.1391, 0.2527, 0.6694], ["H", "8f", 0.0594, 0.1533, 0.2356], ["H", "8f", 0.0899, 0.3382, 0.5815], ["H", "8f", 0.1067, 0.4119, 0.3074], ["H", "8f", 0.1261, 0.2713, 0.7279], ["H", "8f", 0.1377, 0.082, 0.6517], ["H", "8f", 0.1518, 0.2428, 0.2686], ["H", "8f", 0.1639, 0.1717, 0.3946], ["H", "8f", 0.2048, 0.3112, 0.7188], ["Nb", "8f", 0.1237, 0.2513, 0.9741], ["O", "8f", 0.105, 0.2861, 0.8342], ["F", "8f", 0.0316, 0.0146, 0.9105], ["F", "8f", 0.0358, 0.4773, 0.9346], ["F", "8f", 0.1615, 0.2086, 0.1572], ["F", "8f", 0.213, 0.0018, 0.0517], ["F", "8f", 0.2207, 0.4785, 0.0816]], "relaxed_in": "r²SCAN+rVV10", "starting_structure": "a measured one from the Crystallography Open Database"}, "values": {"r²SCAN_gap_without_the_coupling_eV": 5.08, "r²SCAN_gap_with_the_coupling_eV": 5.08, "valence_top_at": "near k = (0, 0.28, 0)", "conduction_bottom_at": "zone-boundary point k = (1, 0, 0)", "valence_spin_splitting_meV": 0, "valence_spin_splitting_coefficient_α_eV_Å": 0, "conduction_spin_splitting_meV": 0, "conduction_spin_splitting_coefficient_α_eV_Å": 0}, "ground_state": {"method": "r²SCAN+rVV10", "program": "dft", "energy_above_hull_meV_per_atom": 0, "magnetic_order": "none"}, "notes_on_the_results": {"notes": ["Without the coupling, neither edge is a threefold level that lies clear of the other bands, so no split-off energy is given.", "The remaining notes are on the crystal's structure and ground state.", "The crystal's relaxation began in space group Cc with 68 atoms in the primitive cell, and ended within 0.03 Å of the higher symmetry of space group C2/c."]}, "run_times": {"this_property": ["r²SCAN single point, 2 runs (68 atoms): 20 s (24 k-points) and 45 s (81 k-points) on 16 vCPUs (Intel Xeon).", "r²SCAN single point with band energies, 2 runs (68 atoms, 24 k-points): 43 s (bands at 31 k-points) and 85 s (bands at 61 k-points) on 16 vCPUs (Intel Xeon).", "r²SCAN+SOC single point with band energies (68 atoms, 24 k-points, with a search for the band edges over many further k-points): 1.9 min on 16 vCPUs (Intel Xeon).", "Together these used 82 vCPU-minutes."]}}